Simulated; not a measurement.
{"formula": "Cm3CoAl3Ge2", "space_group": "P-62m", "property": "electric field gradients and quadrupole couplings", "method": {"name": "r²SCAN", "program": "dft", "known_error": "In our tests on 74 crystals, none a known magnet or with a U, 83 quadrupole couplings lay typically 10% from the measured ones, but small ones can be far off, and in four salts with nearly degenerate d orbitals Fe's Mössbauer splittings were mostly 1.6 to 3 times too large."}, "notes": ["The gradients are for atoms at rest. Vzz is the tensor's principal value of largest size. A coupling is the size of eQVzz/h, for the isotope's tabulated quadrupole moment Q (Stone, IAEA, INDC(NDS)-0833, 2021).", "Spin–orbit coupling is left out, which can move the gradients at and beside Cm. In our tests it moved some heavy elements' by next to nothing, and Bi's in Bi₂Se₃ by over half.", "The gradients are those of the magnetic state, whose order, uneven filling of the orbitals or slight distortion can give a site a gradient or an asymmetry that the structure's symmetry forbids. Where it makes a site's atoms differ, the largest is given. An NQR line leaves out the hyperfine field of that order, which would split it.", "The remaining notes are on the crystal's structure and ground state.", "Nearly all the compounds of Cm from which the hull is built are copies of like elements' compounds, so a missing competing phase is likelier than usual.", "r²SCAN puts the magnetic metals Cr, Fe and Co too low in energy beside many of their compounds, so one that has been made can seem unstable, most of all where that element is among its competing phases.", "r²SCAN can give a metal moments that are too large, or that the real one lacks, and can choose the wrong order."], "caution": "Some of these results are doubtful; see the notes after them.", "values": {"sites": {"Cm": {"Vzz_1e21_V_per_m2": null}, "Co": {"Vzz_1e21_V_per_m2": 3.28, "asymmetry": 0.0, "isotope": "59Co", "quadrupole_coupling_size_MHz": 33.3, "highest_NQR_line_MHz": 7.13}, "Al": {"Vzz_1e21_V_per_m2": -2.59, "asymmetry": 0.04, "Vzz_axis": "along c", "isotope": "27Al", "quadrupole_coupling_size_MHz": 9.18, "highest_NQR_line_MHz": 2.75}, "Ge": {"Vzz_1e21_V_per_m2": -11.0, "asymmetry": 0.0, "isotope": "73Ge", "quadrupole_coupling_size_MHz": 52.1, "highest_NQR_line_MHz": 8.69}}}, "structure": {"cell": {"a": 7.001, "c": 4.217}, "sites": [["Cm", "3f", 0.4024, 0, 0], ["Co", "1a", 0, 0, 0], ["Al", "3g", 0.7765, 0, 0.5], ["Ge", "2d", "1/3", "2/3", 0.5]], "relaxed_in": "r²SCAN", "starting_structure": "a calculated one, made by putting other elements into a structure from the Materials Project or the Crystallography Open Database, with its cell estimated from like compounds, by learned potentials and a fit to DFT's volumes"}, "ground_state": {"method": "r²SCAN", "program": "dft", "energy_above_hull_meV_per_atom": 11, "magnetic_order": "ferromagnetic", "kind_of_order_is_decided_in_this_method": false}, "notes_on_the_results": {"notes": ["In 10²¹ V/m², Vzz comes out as −8.37 (asymmetry 0.03) at Cm. That isn't given as a value, since the f shell may be partly filled, and this calculation can't be relied on for which of its orbitals are filled.", "By Löwdin's projections, Al's p orbital along the axis of Vzz holds 0.87 electrons, and the two across it 0.66 each on average. These counts move charge from anions to cations, so they compare only between sites with like neighbours, and to about 0.03 electron. In our tests such counts followed large changes of a gradient, but not always those of about 10%.", "At Co and Ge, a coarser mesh of k-points may change the gradient by up to a quarter, or by 0.04 × 10²¹ V/m² where it is small.", "The remaining notes are on the crystal's structure and ground state.", "The magnetic order is undecided, since the lowest states are too close to rank with confidence."]}, "run_times": {"this_property": ["r²SCAN single point with electric field gradients, 2 runs (9 atoms, spin-polarised): 1.8 min (1,215 k-points) and 2.7 min (2,736 k-points) on 16 vCPUs (Intel Xeon).", "r²SCAN single point (9 atoms, 588 k-points, spin-polarised): 4.3 min on 4 vCPUs (Intel Xeon).", "Together these used 88 vCPU-minutes."]}}